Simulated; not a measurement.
{"formula": "SmCo2B2", "space_group": "I4/mmm", "property": "optical response and colour of a metal", "method": {"name": "r²SCAN", "program": "our DFT code", "known_error": "In our tests on 21 metals, its reflectance near 633 nm missed the measured one by 4 percentage points in the median, but by 19 to 28 in copper, TiN and AuAl₂, and in an earlier test by 38 in VN."}, "notes": ["The spectrum is that of independent particles, without local fields or spin–orbit coupling. The free electrons' damping isn't calculated, but taken as 0.1 eV. The transitions between bands are smeared by 0.1 eV, and their lifetimes, which would smooth peaks and dips, are left out.", "A reflectance is a flat surface's at normal incidence, and the colour is that of its mirror reflection in daylight. They and ε are means over polarisations. The film is free-standing and has that mean ε, and the sunlight is AM1.5G. The sphere is far smaller than the wavelength, and a value for a range is a mean over photon energy. The dip is the lowest clear local minimum from 390 to 750 nm, and its place is only rough.", "The 4f electrons of Sm are held in the core, so every transition from or to them is missing.", "The lowest plasmon is taken as the first energy at which ε₁ rises through zero with an ε₂ under 2, or under 5 if that zero is sharp. The strongest peak of energy loss can lie far higher. Over 8 eV ε₁ often grazes zero, so the plasmon can be many eV wide, and another zero could have counted. Its energy hasn't been tested against measurement.", "The remaining notes are on the crystal's structure and ground state.", "Sm is calculated as trivalent, with its 4f electrons held in the core, so their moment and levels are left out. Its PAW file is pslibrary's, regenerated with an added f projector that was set by agreement with VASP."], "caution": "The crystal's structure or ground state is in some doubt; see the notes after the results.", "values": {"unscreened_plasma_energy_of_free_electrons_eV": 4.17, "least_unscreened_plasma_energy_over_polarisations_eV": 3.77, "polarisation_of_plasmon_and_onset": "along c", "lowest_plasmon_eV": 14.34, "interband_onset_eV": null, "reflectance_percent": {"450 nm": 41, "550 nm": 49, "633 nm": 52, "650 nm": 53}, "permittivity_at_633_nm": {"ε1": 1.9, "ε2": 17}, "dip_in_reflectance": {"wavelength_nm": 400, "reflectance_percent": 34}, "interband_ε2": {"0.5 eV": 18, "0.75 eV": 18, "1 eV": 30, "1.25 eV": 24, "1.5 eV": 20, "2 eV": 16, "3 eV": 8.7, "5 eV": 7.8}, "colour_CIELAB": {"L*": 75, "a*": 0, "b*": 9, "C*": 9}, "sunlight_absorbed_by_an_opaque_piece_percent": 47, "daylight_through_a_10_nm_film_percent": 30, "width_of_hyperbolic_range_eV": 0.0, "absorption_of_a_small_sphere_in_water_um2_per_um3": {"400 to 700 nm": 20, "700 to 1350 nm": 5.6}, "mean_interband_ε2_from_800_to_2500_nm": 23}, "structure": {"cell": {"a": 3.552, "c": 9.713}, "sites": [["Sm", "2a", 0, 0, 0], ["Co", "4d", 0, 0.5, 0.25], ["B", "4e", 0, 0, 0.3392]], "relaxed_in": "r²SCAN", "starting_structure": "a calculated one from the Materials Project"}, "ground_state": {"method": "r²SCAN", "program": "our DFT code", "energy_above_hull_meV_per_atom": 0, "magnetic_order_without_4f_moments": "none"}, "notes_on_the_results": {"notes": ["The free electrons' plasma energy is 4.17 eV (3.8 across c and 4.9 along c). The plasmon is given for light polarised along c, where the crystal conducts best. That polarisation's ε₁ first rises through zero at 0.83 eV, but with an ε₂ of 25 that is too damped to count as a plasmon. The lowest zero that is sharp, or has little loss, is the plasmon at 14.34 eV.", "Up to 8 eV, the mean ε₂ of the transitions between bands has a local peak of 29 at 1.0 eV. For light polarised along c, the ε₂ of the transitions between bands is already over 1 at 0.3 eV, the lowest energy that is looked at, so no onset is given. A clear window, in which it stays under 1 just above the plasmon, is looked for only where the plasmon lies under 5 eV.", "At 633 nm, by axis, ε is 5.1 + 21i across c and −4.6 + 8.2i along c. Depending on the polarisation, it reflects 51% across c and 54% along c, a contrast of 3 points.", "The absorption of a small sphere of it in water has no strong, clear peak between 0.5 and 5 eV, but rises to 62 μm² per μm³ by 5 eV. The sphere's plasmon needs ε₁ near −3.5 and a small ε₂.", "From 0.96 eV to 2.26 eV, ε₁ is negative for one polarisation and positive for another, and that is the widest of several such stretches. But to count as hyperbolic it has to be larger in size than ε₂ in both, and no such range is 0.05 eV wide. Within that stretch it comes nearest at 1.08 eV, where ε is 8.1 + 25i across c and −13 + 38i along c.", "The remaining notes are on the crystal's structure and ground state.", "Learned potentials relaxed some other structures of this formula and put them higher, and DFT didn't calculate them, so one may still be lower."]}, "run_times": {"this_property": ["Our DFT code, r²SCAN single point with independent-particle optics (5 atoms, 972 k-points, 36 empty bands): 6.2 min on 4 vCPUs (AMD EPYC)."]}}